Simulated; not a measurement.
{"formula": "RbAuO", "space_group": "I4/mmm", "property": "spin–orbit splittings at the band edges", "method": {"name": "r²SCAN with spin–orbit coupling", "program": "dft", "known_error": "In our tests on 11 semiconductors with no atom heavier than tellurium, r²SCAN's split-off energies were typically 5% under the measured ones (in Carrier and Wei, arXiv:cond-mat/0403409), while its gaps are usually too narrow, and its spin splittings have had only one test against measurement (Sakano et al., arXiv:1205.3005)."}, "notes": ["The bands, and so the gap, were made self-consistent with spin–orbit coupling, with no atom moved.", "The crystal has an inversion, which with time reversal keeps every level twofold, so no band's spins are split.", "Coordinates of k are in the reciprocal axes of the conventional cell.", "The remaining notes are on the crystal's structure and ground state.", "In our tests on compounds of Rh, Ir, Pd, Pt or Au with oxygen or a halogen, the gap in r²SCAN was typically 30 to 50% narrower than HSE06's, which may itself be too wide."], "values": {"r²SCAN_gap_without_the_coupling_eV": 1.79, "r²SCAN_gap_with_the_coupling_eV": 1.73, "valence_top_at": "zone-boundary point k = (1, 0, 0)", "conduction_bottom_at": "Γ", "valence_spin_splitting_meV": 0, "valence_spin_splitting_coefficient_α_eV_Å": 0, "conduction_spin_splitting_meV": 0, "conduction_spin_splitting_coefficient_α_eV_Å": 0}, "structure": {"cell": {"a": 9.953, "c": 5.833}, "sites": [["Rb", "8i", 0.3063, 0, 0], ["Au", "8h", 0.3506, 0.3506, 0], ["O", "8j", 0.2116, 0.5, 0]], "relaxed_in": "r²SCAN", "starting_structure": "a calculated one from the Materials Project"}, "ground_state": {"method": "r²SCAN", "program": "dft", "energy_above_hull_meV_per_atom": 0, "magnetic_order": "none"}, "notes_on_the_results": {"notes": ["Without the coupling, neither edge is a threefold level that lies clear of the other bands, so no split-off energy is given."]}, "run_times": {"this_property": ["r²SCAN+SOC single point with band energies (12 atoms, 32 k-points, with a search for the band edges over many further k-points): 12 s on 16 vCPUs (AMD EPYC)."]}}